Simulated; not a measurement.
{"formula": "InRh4S8", "space_group": "F-43m", "property": "optical response and colour of a metal", "method": {"name": "r²SCAN", "program": "dft", "known_error": "In our tests on 21 metals, its reflectance near 633 nm missed the measured one by 4 percentage points in the median, but by 19 to 28 in copper, TiN and AuAl₂, and in an earlier test by 38 in VN."}, "notes": ["The spectrum is that of independent particles, without local fields or spin–orbit coupling. The free electrons' damping isn't calculated, but taken as 0.1 eV. The transitions between bands are smeared by 0.1 eV, and their lifetimes, which would smooth peaks and dips, are left out.", "A reflectance is a flat surface's at normal incidence, and the colour is that of its mirror reflection in daylight. They and ε are means over polarisations. The film is free-standing and has that mean ε, and the sunlight is AM1.5G. The sphere is far smaller than the wavelength, and a value for a range is a mean over photon energy.", "The lowest plasmon is taken as the first energy at which ε₁ rises through zero with an ε₂ under 2, or under 5 if that zero is sharp. The strongest peak of energy loss can lie far higher. Over 8 eV ε₁ often grazes zero, so the plasmon can be many eV wide, and another zero could have counted. Its energy hasn't been tested against measurement."], "values": {"unscreened_plasma_energy_of_free_electrons_eV": 1.39, "lowest_plasmon_eV": 20.19, "interband_onset_eV": null, "reflectance_percent": {"450 nm": 41, "550 nm": 41, "633 nm": 36, "650 nm": 36}, "permittivity_at_633_nm": {"ε1": 13, "ε2": 7.4}, "interband_ε2": {"0.5 eV": 11, "0.75 eV": 1.7, "1 eV": 2.0, "1.25 eV": 3.8, "1.5 eV": 5.4, "2 eV": 7.5, "3 eV": 12, "5 eV": 6.1}, "colour_CIELAB": {"L*": 69, "a*": -4, "b*": -1, "C*": 4}, "sunlight_absorbed_by_an_opaque_piece_percent": 65, "daylight_through_a_10_nm_film_percent": 35, "absorption_of_a_small_sphere_in_water_um2_per_um3": {"400 to 700 nm": 10, "700 to 1350 nm": 2.4}, "mean_interband_ε2_from_800_to_2500_nm": 3.8}, "structure": {"cell": {"a": 10.101}, "sites": [["In", "4a", 0, 0, 0], ["Rh", "16e", 0.3792, 0.3792, 0.3792], ["S", "16e", 0.1411, 0.1411, 0.1411], ["S", "16e", 0.6104, 0.6104, 0.6104]], "relaxed_in": "r²SCAN", "starting_structure": "a calculated one from the Alexandria database"}, "ground_state": {"method": "r²SCAN", "program": "dft", "energy_above_hull_meV_per_atom": 46, "magnetic_order": "none"}, "notes_on_the_results": {"notes": ["The mean ε₁ first rises through zero at 0.65 eV, but with an ε₂ of 5.0 that is too damped to count as a plasmon. The lowest zero that is sharp, or has little loss, is the plasmon at 20.19 eV.", "Up to 8 eV, the mean ε₂ of the transitions between bands has a local peak of 13 at 2.7 eV. It is already over 1 at 0.3 eV, the lowest energy that is looked at, so no onset is given. A clear window, in which it stays under 1 just above the plasmon, is looked for only where the plasmon lies under 5 eV.", "Between 0.5 and 5 eV, a small sphere of it in water absorbs with its most prominent peak at 0.64 eV, where its cross-section for each volume is 9.5 μm² per μm³ and ε is −0.40 + 5.5i. By 5 eV that cross-section has risen further, to 60. The sphere's plasmon needs ε₁ near −3.5 and a small ε₂.", "The remaining notes are on the crystal's structure and ground state.", "The ground state's Fermi level lies less than 0.1 eV below a gap of about 0.9 eV, with 1 hole between them for every 13 atoms."]}, "run_times": {"this_property": ["r²SCAN single point with independent-particle optics (13 atoms, 6×6×6 k-mesh, 160 bands, k·p interpolation between the k-points): 56 s on 4 vCPUs (AMD EPYC)."]}}